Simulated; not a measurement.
{"material": "ScPd₃ on 6H-SiC(0001)", "family": "contacts to silicon carbide", "design": {"semiconductor": "6H-SiC", "face": "(0001)", "contact": "ScPd3"}, "name": "ScPd₃ on 6H-SiC(0001)", "semiconductor": "6H-SiC", "semiconductor_face": "(0001)", "contact": "ScPd3", "contact_structure": "relaxed from COD 1523568", "contact_space_group": "Pm-3m", "spin": "none, so any magnetic order is left out", "terminating_element": null, "segregated_element": null, "method": "Periodic cells of alternating semiconductor and contact, each with two interfaces and its own orientation of the contact, which takes the strain. The learned potential PET-MAD chose each cell's endings and arrangement. Our DFT code then relaxed all but the semiconductor's middle in r²SCAN (PAW, 480 eV). A barrier joins r²SCAN's Fermi level to the bulk's HSE06 band edges through the electrostatic potential in that middle, with spin–orbit coupling in the valence edge. It is the named face's, and the interface energy is the mean of that face's and the opposite one's. The interface energy is against the bulk semiconductor and the strained contact, whose strain energy is the learned potential's, at the chemical potentials given, which are in the middle of any range that is left free, and against the pure element for any added atoms. That with no reservoir has each cell at the potentials that favour it least, of those that the two crystals allow. A relaxation has settled once its forces are under 0.12 eV/Å and the next step promises under 0.03 eV, or once they are under 0.35 eV/Å and two steps have gained under 0.03 eV.", "check_against_measurements": {"summary": "This method failed its comparison with measurements on such contacts. Against 8 published barriers of cleanly laid or reacted contacts on bare 6H-SiC, it was 0.39 eV off (root mean square), and 0.18 eV too high on average. Seven more, on oxygen-covered 3C-SiC, were 0.71 eV too low. Over all 15, the difference between two contacts was 0.51 eV off, which is worse than the 0.41 eV of predicting none, and had the right sign in only 12 of 23 pairs that differ by 0.2 eV or more. Most compounds, and interface energies, are unchecked. The calculated gaps are 0.11 to 0.14 eV under the measured ones in Hara's thesis (Kyoto University). So these values are this method's, and aren't known to be a real contact's.", "properties": {}}, "notes": ["on this polar face the barrier is rough, as the potential's slope in the semiconductor's middle is followed in a straight line to the face", "every interface is clean and at 0 K; the search lets the outer 3 to 4 Å of each crystal mix, which for a reactive metal can take up most or all of the contact, as that may be only 11 Å thick", "the search is short and can miss the lowest arrangement, and the barriers have no image lowering or band bending", "the k-mesh is shifted to leave out the zone's centre, so states at a band's very edge aren't sampled; a negative barrier means that the Fermi level lies in the band, and its size is rough", "VASP supplied the band edges' small steps from the k-mesh to the true extrema, and the spin–orbit shift", "the search could add or remove outer atoms, so the element that meets the contact needn't be the one that usually ends this face"], "electron_barrier_eV": 1.25, "hole_barrier_eV": 1.65, "hse06_band_gap_eV": 2.91, "interface_energy_J_per_m2": 1.36, "interface_energy_with_no_reservoir_J_per_m2": 2.19, "values_are": "means over the cells", "cells_without_a_result": 0, "barrier_standard_error_eV": 0.19, "barrier_standard_error_is": "from the 0.27 eV by which such a contact's cells usually scatter", "chemical_potentials_against_the_elements_eV": {"Si": -0.36, "C": -0.36, "Sc": -1.77, "Pd": -0.59}, "cells": [{"contact_face": "(100)", "contact_strains_percent": [-1.5, -5.2], "area_angstrom2": 73.8, "formula": "C81Pd53Sc15Si91", "electron_barrier_eV": 1.28, "hole_barrier_eV": 1.63, "interface_energy_J_per_m2": 1.19, "rough_electron_barrier_at_the_opposite_face_eV": 1.08, "k_mesh": [6, 2, 1], "largest_force_eV_per_angstrom": 0.11, "relaxation_settled": true, "thickest_mixed_layer_angstrom": 0.3, "contact_atoms": 68, "contact_atoms_over_3.6_angstrom_from_the_semiconductors": 46, "structure_from_the_learned_potential": {"lattice_angstrom": [[0.0, 5.329, 0.0], [-13.845, -2.664, 0.0], [1.226, 0.023, 39.08]], "species": ["Sc", "Sc", "Sc", "Sc", "Sc", "Pd", "Pd", "Pd", "Pd", "Pd", "Pd", "Pd", "Pd", "Pd", "Pd", "Pd", "Pd", "Pd", "Pd", "Si", "Si", "Si", "Si", "Si", "Si", "Si", "Si", "Si", "C", "C", "C", "C", "C", "C", "C", "C", "C", "Si", "Si", "Si", "Si", "Si", "Si", "Si", "Si", "Si", "C", "C", "C", "C", "C", "C", "C", "C", "C", "Si", "Si", "Si", "Si", "Si", "Si", "Si", "Si", "Si", "C", "C", "C", "C", "C", "C", "C", "C", "C", "Si", "Si", "Si", "Si", "Si", "Si", "Si", "Si", "Si", "C", "C", "C", "C", "C", "C", "C", "C", "C", "Si", "Si", "Si", "Si", "Si", "Si", "Si", "Si", "Si", "C", "C", "C", "C", "C", "C", "C", "C", "C", "Si", "Si", "Si", "Si", "Si", "Si", "Si", "Si", "Si", "C", "C", "C", "C", "C", "C", "C", "C", "C", "Si", "Si", "Si", "Si", "Si", "Si", "Si", "Si", "Si", "C", "C", "C", "C", "C", "C", "C", "C", "C", "Si", "Si", "Si", "Si", "Si", "Si", "Si", "Si", "Si", "C", "C", "C", "C", "C", "C", "C", "C", "C", "Si", "Si", "Si", "Si", "Si", "Si", "Si", "Si", "Si", "C", "C", "C", "C", "C", "C", "C", "C", "C", "Si", "Si", "Si", "Si", "Si", "Si", "Si", "Si", "Si", "Pd", "Pd", "Pd", "Pd", "Pd", "Pd", "Pd", "Pd", "Pd", "Si", "Pd", "Pd", "Pd", "Pd", "Pd", "Sc", "Sc", "Sc", "Sc", "Sc", "Pd", "Pd", "Pd", "Pd", "Pd", "Pd", "Pd", "Pd", "Pd", "Pd", "Sc", "Sc", "Sc", "Sc", "Sc", "Pd", "Pd", "Pd", "Pd", "Pd", "Pd", "Pd", "Pd", "Pd", "Pd", "Pd", "Pd", "Pd", "Pd", "Pd"], "cartesian_positions_angstrom": [[-2.484, 0.495, -16.186], [-5.235, 3.155, -16.186], [-7.988, 0.426, -16.147], [-13.576, 0.434, -16.143], [-10.782, 3.178, -16.059], [-13.577, -2.266, -16.122], [-7.989, 3.056, -16.122], [-10.786, 0.568, -16.083], [-2.497, 3.174, -16.018], [-5.229, 0.502, -16.02], [-9.058, 1.626, -13.814], [-12.485, 1.627, -13.812], [-1.459, 4.748, -13.815], [-6.24, 2.08, -13.811], [-4.264, 4.305, -13.808], [-3.435, 1.642, -13.804], [-13.564, -1.063, -13.696], [-7.972, -1.064, -13.698], [-10.768, -0.597, -13.658], [-1.587, 1.2, -12.287], [-2.738, 3.387, -12.286], [-4.954, 0.721, -12.283], [-6.106, 3.862, -12.285], [-0.225, 3.402, -12.266], [-7.468, 0.732, -12.266], [-12.021, -1.962, -12.202], [-9.512, 3.368, -12.202], [-10.77, 1.235, -12.198], [-4.624, 0.891, -10.415], [-3.068, 3.556, -10.416], [-1.546, 0.891, -10.41], [-6.146, 3.554, -10.408], [-13.839, 0.887, -10.393], [-7.698, 0.886, -10.393], [-12.308, -1.782, -10.354], [-10.769, 0.881, -10.349], [-9.228, 3.547, -10.353], [-3.087, 1.779, -9.782], [-4.606, -0.887, -9.782], [-1.539, 4.446, -9.773], [-6.154, 1.78, -9.773], [-0.006, 1.773, -9.762], [-7.687, -0.892, -9.761], [-9.226, 1.768, -9.734], [-12.312, 1.768, -9.735], [-10.768, -0.891, -9.73], [-3.083, 1.777, -7.892], [-4.61, -0.887, -7.892], [-6.153, 1.781, -7.885], [-1.541, 4.445, -7.886], [-0.004, 1.774, -7.876], [-7.689, -0.891, -7.876], [-9.225, 1.771, -7.858], [-12.314, 1.77, -7.858], [-10.769, -0.89, -7.854], [-6.149, 0.002, -7.245], [-3.078, 0.003, -7.244], [-1.544, 2.666, -7.245], [-4.615, 2.668, -7.244], [-7.687, 2.663, -7.23], [-0.006, -0.001, -7.23], [-10.77, 2.658, -7.224], [-12.312, -0.005, -7.223], [-9.226, -0.005, -7.223], [-12.31, -0.003, -5.339], [-9.229, -0.003, -5.339], [-10.77, 2.661, -5.339], [-6.152, 0.001, -5.353], [-7.691, 2.664, -5.343], [-3.078, 0.001, -5.352], [-4.616, 2.666, -5.352], [-0.004, 0.0, -5.343], [-1.542, 2.665, -5.352], [-0.004, 1.776, -4.716], [-10.769, -0.89, -4.713], [-12.309, 1.775, -4.714], [-7.689, -0.888, -4.716], [-9.229, 1.775, -4.714], [-4.615, 4.442, -4.72], [-6.152, 1.776, -4.718], [-1.542, 4.441, -4.718], [-3.078, 1.777, -4.72], [0.0, 1.776, -2.831], [-10.768, -0.888, -2.831], [-12.307, 1.776, -2.831], [-7.692, -0.888, -2.831], [-9.23, 1.776, -2.831], [-4.615, 4.441, -2.831], [-6.153, 1.776, -2.831], [-1.538, 4.441, -2.831], [-3.077, 1.776, -2.831], [-1.538, 0.888, -2.204], [-12.307, -1.776, -2.204], [0.0, 3.553, -2.204], [-9.23, -1.776, -2.204], [-10.768, 0.888, -2.204], [-6.153, 3.553, -2.204], [-7.692, 0.888, -2.204], [-3.077, 3.553, -2.204], [-4.615, 0.888, -2.204], [-1.538, 0.888, -0.317], [-12.307, -1.776, -0.317], [0.0, 3.553, -0.317], [-9.23, -1.776, -0.317], [-10.768, 0.888, -0.317], [-6.153, 3.553, -0.317], [-7.692, 0.888, -0.317], [-3.077, 3.553, -0.317], [-4.615, 0.888, -0.317], [-12.307, 0.0, 0.314], [-9.23, 0.0, 0.314], [-10.768, 2.664, 0.314], [-6.153, 0.0, 0.314], [-7.692, 2.664, 0.314], [-3.077, 0.0, 0.314], [-4.615, 2.664, 0.314], [0.0, 0.0, 0.314], [-1.538, 2.664, 0.314], [-12.307, 0.0, 2.206], [-9.23, 0.0, 2.206], [-10.768, 2.664, 2.206], [-6.153, 0.0, 2.206], [-7.692, 2.664, 2.206], [-3.077, 0.0, 2.206], [-4.615, 2.664, 2.206], [0.0, 0.0, 2.206], [-1.538, 2.664, 2.206], [-1.538, 0.888, 2.831], [-12.307, -1.776, 2.831], [0.0, 3.553, 2.831], [-9.23, -1.776, 2.831], [-10.768, 0.888, 2.831], [-6.153, 3.553, 2.831], [-7.692, 0.888, 2.831], [-3.077, 3.553, 2.831], [-4.615, 0.888, 2.831], [-1.539, 0.89, 4.718], [-12.306, -1.774, 4.718], [0.001, 3.554, 4.721], [-9.23, -1.776, 4.72], [-10.768, 0.889, 4.722], [-6.153, 3.554, 4.722], [-7.691, 0.888, 4.722], [-3.078, 3.553, 4.721], [-4.616, 0.889, 4.721], [-0.001, 1.776, 5.345], [-10.768, -0.889, 5.347], [-12.306, 1.78, 5.347], [-7.692, -0.889, 5.349], [-9.23, 1.777, 5.348], [-4.616, 4.442, 5.349], [-6.153, 1.777, 5.35], [-1.539, 4.443, 5.345], [-3.078, 1.776, 5.348], [-13.846, -0.888, 7.233], [-1.539, 4.447, 7.235], [-3.078, 1.778, 7.239], [-10.769, -0.89, 7.238], [-12.307, 1.782, 7.238], [-4.617, 4.443, 7.242], [-6.154, 1.778, 7.242], [-7.692, -0.888, 7.241], [-9.232, 1.778, 7.24], [-1.538, 2.671, 7.856], [-12.308, 0.005, 7.855], [-9.231, 0.002, 7.862], [-7.693, 2.663, 7.869], [-4.615, 2.668, 7.868], [-0.002, 5.329, 7.868], [-3.077, -0.001, 7.868], [-6.155, 0.002, 7.873], [-10.768, 2.662, 7.874], [-12.307, 0.008, 9.743], [-1.535, 2.671, 9.75], [-9.238, -0.003, 9.758], [-7.689, 2.659, 9.776], [-4.608, 2.669, 9.776], [-6.163, -0.001, 9.782], [-3.078, -0.002, 9.778], [-0.004, 5.333, 9.782], [-10.767, 2.661, 9.793], [-13.842, -0.87, 10.378], [-3.067, 1.777, 10.39], [-10.777, -0.879, 10.386], [-7.703, -0.896, 10.413], [-6.152, 1.778, 10.425], [-4.613, 4.444, 10.436], [-9.226, 1.753, 10.443], [-12.31, 1.762, 10.445], [-1.535, 4.422, 10.454], [-13.735, 1.84, 12.517], [-2.699, 4.581, 12.574], [-10.972, 1.751, 12.6], [-8.171, 1.851, 12.612], [-5.468, -1.01, 12.645], [-5.397, 1.657, 12.656], [-2.592, 1.92, 12.679], [-8.309, -0.818, 12.702], [-13.579, -0.816, 12.702], [-10.933, -0.767, 12.767], [-12.176, -2.017, 14.701], [-9.676, 0.366, 14.748], [-1.26, 3.195, 14.72], [-4.018, 0.488, 14.744], [-6.784, 3.107, 14.753], [-1.227, 0.505, 14.728], [-4.025, 3.163, 14.752], [-6.813, 0.448, 14.758], [-9.484, 3.022, 14.841], [-12.402, 0.66, 14.831], [-5.404, 1.809, 16.804], [-2.631, 4.501, 16.792], [-10.944, 1.83, 16.828], [-8.177, -0.894, 16.806], [-13.705, -0.782, 16.773], [-8.173, 1.759, 16.809], [-5.407, -0.851, 16.798], [-13.71, 1.898, 16.788], [-10.943, -0.834, 16.874], [-2.625, 1.835, 16.774], [-6.78, 0.472, 18.871], [-4.015, 3.154, 18.834], [-12.321, 0.501, 18.874], [-9.559, 3.146, 18.875], [-1.257, 0.518, 18.849], [-6.791, 3.144, 18.873], [-4.012, 0.492, 18.857], [-12.346, -2.154, 18.881], [-9.545, 0.476, 18.891], [-1.247, 3.179, 18.852], [-5.39, 1.806, 20.913], [-2.635, 4.512, 20.926], [-10.94, 1.828, 20.924], [-8.176, -0.851, 20.974], [-13.72, -0.831, 20.944], [-8.169, 1.818, 20.926], [-5.394, -0.848, 20.935], [-13.724, 1.822, 20.916], [-10.936, -0.84, 20.974], [-2.632, 1.85, 20.924]]}, "structure_relaxed_in_r2scan": {"lattice_angstrom": [[0.0, 5.329, 0.0], [-13.845, -2.664, 0.0], [1.226, 0.039, 39.062]], "species": ["Sc", "Sc", "Sc", "Sc", "Sc", "Pd", "Pd", "Pd", "Pd", "Pd", "Pd", "Pd", "Pd", "Pd", "Pd", "Pd", "Pd", "Pd", "Pd", "Si", "Si", "Si", "Si", "Si", "Si", "Si", "Si", "Si", "C", "C", "C", "C", "C", "C", "C", "C", "C", "Si", "Si", "Si", "Si", "Si", "Si", "Si", "Si", "Si", "C", "C", "C", "C", "C", "C", "C", "C", "C", "Si", "Si", "Si", "Si", "Si", "Si", "Si", "Si", "Si", "C", "C", "C", "C", "C", "C", "C", "C", "C", "Si", "Si", "Si", "Si", "Si", "Si", "Si", "Si", "Si", "C", "C", "C", "C", "C", "C", "C", "C", "C", "Si", "Si", "Si", "Si", "Si", "Si", "Si", "Si", "Si", "C", "C", "C", "C", "C", "C", "C", "C", "C", "Si", "Si", "Si", "Si", "Si", "Si", "Si", "Si", "Si", "C", "C", "C", "C", "C", "C", "C", "C", "C", "Si", "Si", "Si", "Si", "Si", "Si", "Si", "Si", "Si", "C", "C", "C", "C", "C", "C", "C", "C", "C", "Si", "Si", "Si", "Si", "Si", "Si", "Si", "Si", "Si", "C", "C", "C", "C", "C", "C", "C", "C", "C", "Si", "Si", "Si", "Si", "Si", "Si", "Si", "Si", "Si", "C", "C", "C", "C", "C", "C", "C", "C", "C", "Si", "Si", "Si", "Si", "Si", "Si", "Si", "Si", "Si", "Pd", "Pd", "Pd", "Pd", "Pd", "Pd", "Pd", "Pd", "Pd", "Si", "Pd", "Pd", "Pd", "Pd", "Pd", "Sc", "Sc", "Sc", "Sc", "Sc", "Pd", "Pd", "Pd", "Pd", "Pd", "Pd", "Pd", "Pd", "Pd", "Pd", "Sc", "Sc", "Sc", "Sc", "Sc", "Pd", "Pd", "Pd", "Pd", "Pd", "Pd", "Pd", "Pd", "Pd", "Pd", "Pd", "Pd", "Pd", "Pd", "Pd"], "cartesian_positions_angstrom": [[-2.492, 0.475, -16.206], [-5.231, 3.137, -16.208], [-7.995, 0.424, -16.18], [-13.571, 0.437, -16.177], [-10.783, 3.126, -16.167], [-13.564, -2.262, -16.074], [-7.999, 3.055, -16.078], [-10.782, 0.524, -16.059], [-2.482, 3.148, -15.983], [-5.239, 0.478, -15.981], [-9.051, 1.642, -13.798], [-12.488, 1.646, -13.799], [-1.484, 4.738, -13.804], [-6.21, 2.074, -13.801], [-4.278, 4.308, -13.804], [-3.417, 1.644, -13.801], [-13.58, -1.041, -13.696], [-7.958, -1.045, -13.7], [-10.768, -0.609, -13.665], [-1.58, 1.196, -12.277], [-2.753, 3.4, -12.272], [-4.942, 0.734, -12.271], [-6.112, 3.861, -12.276], [-0.226, 3.411, -12.258], [-7.467, 0.745, -12.258], [-12.042, -1.939, -12.212], [-9.496, 3.387, -12.212], [-10.77, 1.198, -12.211], [-4.625, 0.893, -10.403], [-3.068, 3.558, -10.403], [-1.546, 0.894, -10.401], [-6.147, 3.558, -10.401], [-13.842, 0.888, -10.385], [-7.697, 0.887, -10.385], [-12.304, -1.784, -10.359], [-10.769, 0.89, -10.355], [-9.233, 3.545, -10.359], [-3.085, 1.78, -9.775], [-4.608, -0.884, -9.775], [-1.538, 4.448, -9.769], [-6.155, 1.783, -9.769], [-0.005, 1.775, -9.763], [-7.688, -0.89, -9.763], [-9.226, 1.77, -9.738], [-12.312, 1.77, -9.737], [-10.769, -0.89, -9.74], [-3.081, 1.777, -7.882], [-4.611, -0.888, -7.881], [-6.155, 1.78, -7.877], [-1.538, 4.445, -7.877], [-0.002, 1.775, -7.872], [-7.691, -0.889, -7.872], [-9.228, 1.773, -7.857], [-12.31, 1.773, -7.857], [-10.769, -0.889, -7.857], [-6.15, 0.001, -7.247], [-3.077, 0.002, -7.246], [-1.542, 2.666, -7.247], [-4.616, 2.666, -7.246], [-7.69, 2.665, -7.236], [-0.004, 0.001, -7.235], [-10.769, 2.662, -7.23], [-12.31, -0.003, -7.231], [-9.228, -0.003, -7.231], [-12.308, -0.002, -5.34], [-9.229, -0.002, -5.34], [-10.768, 2.663, -5.339], [-6.152, 0.001, -5.349], [-7.69, 2.665, -5.343], [-3.077, 0.001, -5.35], [-4.615, 2.666, -5.349], [-0.002, 0.001, -5.343], [-1.54, 2.666, -5.349], [-0.002, 1.776, -4.718], [-10.769, -0.889, -4.717], [-12.308, 1.776, -4.718], [-7.69, -0.888, -4.718], [-9.229, 1.776, -4.718], [-4.615, 4.441, -4.722], [-6.152, 1.777, -4.72], [-1.54, 4.441, -4.72], [-3.077, 1.777, -4.722], [0.0, 1.776, -2.831], [-10.768, -0.888, -2.831], [-12.307, 1.776, -2.831], [-7.692, -0.888, -2.831], [-9.23, 1.776, -2.831], [-4.615, 4.441, -2.831], [-6.153, 1.776, -2.831], [-1.538, 4.441, -2.831], [-3.077, 1.776, -2.831], [-1.538, 0.888, -2.204], [-12.307, -1.776, -2.204], [0.0, 3.553, -2.204], [-9.23, -1.776, -2.204], [-10.768, 0.888, -2.204], [-6.153, 3.553, -2.204], [-7.692, 0.888, -2.204], [-3.077, 3.553, -2.204], [-4.615, 0.888, -2.204], [-1.538, 0.888, -0.317], [-12.307, -1.776, -0.317], [0.0, 3.553, -0.317], [-9.23, -1.776, -0.317], [-10.768, 0.888, -0.317], [-6.153, 3.553, -0.317], [-7.692, 0.888, -0.317], [-3.077, 3.553, -0.317], [-4.615, 0.888, -0.317], [-12.307, 0.0, 0.314], [-9.23, 0.0, 0.314], [-10.768, 2.664, 0.314], [-6.153, 0.0, 0.314], [-7.692, 2.664, 0.314], [-3.077, 0.0, 0.314], [-4.615, 2.664, 0.314], [0.0, 0.0, 0.314], [-1.538, 2.664, 0.314], [-12.307, 0.0, 2.206], [-9.23, 0.0, 2.206], [-10.768, 2.664, 2.206], [-6.153, 0.0, 2.206], [-7.692, 2.664, 2.206], [-3.077, 0.0, 2.206], [-4.615, 2.664, 2.206], [0.0, 0.0, 2.206], [-1.538, 2.664, 2.206], [-1.538, 0.888, 2.831], [-12.307, -1.776, 2.831], [0.0, 3.553, 2.831], [-9.23, -1.776, 2.831], [-10.768, 0.888, 2.831], [-6.153, 3.553, 2.831], [-7.692, 0.888, 2.831], [-3.077, 3.553, 2.831], [-4.615, 0.888, 2.831], [-1.539, 0.887, 4.717], [-12.306, -1.776, 4.716], [0.0, 3.552, 4.719], [-9.228, -1.778, 4.717], [-10.768, 0.887, 4.719], [-6.153, 3.552, 4.72], [-7.692, 0.887, 4.72], [-3.076, 3.552, 4.719], [-4.616, 0.888, 4.719], [-0.0, 1.773, 5.347], [-10.767, -0.891, 5.346], [-12.306, 1.778, 5.347], [-7.691, -0.89, 5.351], [-9.23, 1.776, 5.35], [-4.614, 4.441, 5.351], [-6.154, 1.775, 5.351], [-1.538, 4.441, 5.349], [-3.077, 1.775, 5.349], [-13.844, -0.892, 7.232], [-1.537, 4.442, 7.237], [-3.076, 1.773, 7.235], [-10.767, -0.893, 7.233], [-12.307, 1.778, 7.234], [-4.614, 4.441, 7.238], [-6.154, 1.775, 7.238], [-7.692, -0.892, 7.24], [-9.23, 1.774, 7.238], [-1.538, 2.664, 7.865], [-12.306, 0.001, 7.857], [-9.231, -0.002, 7.872], [-7.693, 2.66, 7.877], [-4.614, 2.664, 7.87], [0.001, 5.325, 7.873], [-3.075, -0.003, 7.876], [-6.154, -0.002, 7.874], [-10.768, 2.66, 7.875], [-12.302, 0.006, 9.736], [-1.533, 2.668, 9.751], [-9.236, -0.003, 9.765], [-7.691, 2.663, 9.78], [-4.609, 2.67, 9.766], [-6.159, 0.005, 9.771], [-3.075, 0.003, 9.778], [0.001, 5.335, 9.786], [-10.767, 2.666, 9.785], [-13.839, -0.868, 10.392], [-3.074, 1.778, 10.412], [-10.777, -0.878, 10.394], [-7.689, -0.893, 10.43], [-6.151, 1.78, 10.43], [-4.611, 4.444, 10.435], [-9.235, 1.756, 10.434], [-12.305, 1.761, 10.437], [-1.534, 4.418, 10.45], [-13.743, 1.856, 12.494], [-2.74, 4.602, 12.531], [-10.973, 1.754, 12.6], [-8.144, 1.864, 12.572], [-5.518, -1.034, 12.614], [-5.354, 1.629, 12.637], [-2.55, 1.94, 12.686], [-8.333, -0.811, 12.703], [-13.574, -0.792, 12.713], [-10.963, -0.811, 12.763], [-12.208, -2.044, 14.682], [-9.672, 0.394, 14.71], [-1.251, 3.222, 14.708], [-4.013, 0.486, 14.725], [-6.791, 3.101, 14.724], [-1.242, 0.516, 14.737], [-4.021, 3.168, 14.723], [-6.807, 0.448, 14.741], [-9.487, 3.036, 14.829], [-12.399, 0.656, 14.821], [-5.401, 1.802, 16.784], [-2.636, 4.508, 16.788], [-10.942, 1.834, 16.807], [-8.18, -0.885, 16.788], [-13.709, -0.786, 16.768], [-8.175, 1.766, 16.79], [-5.412, -0.862, 16.779], [-13.707, 1.894, 16.784], [-10.946, -0.832, 16.833], [-2.625, 1.846, 16.767], [-6.778, 0.471, 18.843], [-4.021, 3.156, 18.825], [-12.328, 0.504, 18.855], [-9.555, 3.155, 18.868], [-1.257, 0.524, 18.836], [-6.791, 3.14, 18.867], [-4.016, 0.494, 18.865], [-12.335, -2.149, 18.876], [-9.55, 0.48, 18.878], [-1.244, 3.183, 18.864], [-5.395, 1.808, 20.917], [-2.638, 4.512, 20.925], [-10.943, 1.83, 20.913], [-8.17, -0.845, 20.954], [-13.716, -0.83, 20.937], [-8.17, 1.818, 20.913], [-5.398, -0.851, 20.928], [-13.719, 1.829, 20.916], [-10.941, -0.833, 20.957], [-2.633, 1.849, 20.924]]}}, {"contact_face": "(110)", "contact_strains_percent": [3.2, -5.2], "area_angstrom2": 65.6, "formula": "C64Pd41Sc12Si73", "electron_barrier_eV": 1.23, "hole_barrier_eV": 1.68, "interface_energy_J_per_m2": 1.54, "rough_electron_barrier_at_the_opposite_face_eV": 1.23, "k_mesh": [6, 2, 1], "largest_force_eV_per_angstrom": 0.043, "relaxation_settled": true, "thickest_mixed_layer_angstrom": 0.7, "contact_atoms": 53, "contact_atoms_over_3.6_angstrom_from_the_semiconductors": 29, "structure_from_the_learned_potential": {"lattice_angstrom": [[0.0, 5.329, 0.0], [-12.307, 0.0, 0.0], [5.436, 2.354, 35.047]], "species": ["Pd", "Pd", "Pd", "Pd", "Pd", "Pd", "Sc", "Sc", "Pd", "Sc", "Pd", "Pd", "Pd", "Pd", "Pd", "Pd", "Pd", "Pd", "Si", "Si", "Si", "Si", "Si", "Si", "Si", "Si", "C", "C", "C", "C", "C", "C", "C", "C", "Si", "Si", "Si", "Si", "Si", "Si", "Si", "Si", "C", "C", "C", "C", "C", "C", "C", "C", "Si", "Si", "Si", "Si", "Si", "Si", "Si", "Si", "C", "C", "C", "C", "C", "C", "C", "C", "Si", "Si", "Si", "Si", "Si", "Si", "Si", "Si", "C", "C", "C", "C", "C", "C", "C", "C", "Si", "Si", "Si", "Si", "Si", "Si", "Si", "Si", "C", "C", "C", "C", "C", "C", "C", "C", "Si", "Si", "Si", "Si", "Si", "Si", "Si", "Si", "C", "C", "C", "C", "C", "C", "C", "C", "Si", "Si", "Si", "Si", "Si", "Si", "Si", "Si", "C", "C", "C", "C", "C", "C", "C", "C", "Si", "Si", "Si", "Si", "Si", "Si", "Si", "Si", "C", "C", "C", "C", "C", "C", "C", "C", "Si", "Si", "Si", "Si", "Si", "Si", "Si", "Si", "Pd", "Pd", "Pd", "Pd", "Pd", "Si", "Pd", "Pd", "Sc", "Sc", "Pd", "Sc", "Pd", "Pd", "Pd", "Pd", "Pd", "Pd", "Sc", "Sc", "Sc", "Pd", "Pd", "Pd", "Pd", "Pd", "Pd", "Pd", "Pd", "Pd", "Sc", "Sc", "Sc", "Pd", "Pd", "Pd"], "cartesian_positions_angstrom": [[-9.04, 0.578, -14.168], [-4.851, 0.608, -14.16], [-4.921, 3.272, -14.133], [-9.012, 3.239, -14.117], [-0.79, 3.285, -14.054], [-0.839, 0.62, -14.053], [-6.951, 4.606, -12.963], [-11.034, 4.597, -12.854], [-6.951, 1.817, -12.87], [-2.932, 4.587, -12.747], [-2.899, 2.058, -12.698], [-11.006, 1.9, -12.662], [-9.103, 0.328, -11.263], [-4.8, 0.761, -11.244], [-1.111, 0.798, -11.169], [-0.426, 3.428, -11.151], [-8.538, 3.028, -11.093], [-5.578, 3.356, -11.074], [-3.04, 1.902, -9.941], [-10.631, 4.152, -9.907], [-6.553, 1.579, -9.807], [-7.38, 4.629, -9.802], [-1.836, 4.458, -9.661], [-4.177, 4.464, -9.659], [-12.011, 1.78, -9.634], [-9.711, 1.772, -9.579], [-3.079, 1.786, -7.955], [-10.747, 4.415, -7.937], [-6.201, 1.772, -7.916], [-7.661, 4.432, -7.906], [-4.59, 4.463, -7.837], [-1.531, 4.453, -7.824], [-0.015, 1.788, -7.8], [-9.261, 1.758, -7.786], [-4.632, 2.658, -7.299], [-12.282, 5.318, -7.251], [-9.219, 5.299, -7.253], [-7.706, 2.663, -7.249], [-1.561, 2.665, -7.237], [-6.147, 0.006, -7.242], [-3.065, 0.033, -7.214], [-10.785, 2.674, -7.175], [-9.228, -0.016, -5.355], [-10.774, 2.672, -5.309], [-6.154, 5.331, -5.352], [-7.693, 2.666, -5.354], [-3.073, 5.346, -5.333], [-4.622, 2.66, -5.381], [0.013, -0.007, -5.354], [-1.553, 2.664, -5.346], [-10.765, 4.443, -4.703], [-0.008, 1.773, -4.714], [-7.689, 4.437, -4.717], [-9.228, 1.771, -4.718], [-4.615, 4.441, -4.726], [-6.154, 1.777, -4.723], [-1.535, 4.444, -4.718], [-3.087, 1.785, -4.712], [-10.768, 4.441, -2.831], [0.0, 1.776, -2.831], [-7.692, 4.441, -2.831], [-9.23, 1.776, -2.831], [-4.615, 4.441, -2.831], [-6.153, 1.776, -2.831], [-1.538, 4.441, -2.831], [-3.077, 1.776, -2.831], [0.0, 3.553, -2.204], [-1.538, 0.888, -2.204], [-9.23, 3.553, -2.204], [-10.768, 0.888, -2.204], [-6.153, 3.553, -2.204], [-7.692, 0.888, -2.204], [-3.077, 3.553, -2.204], [-4.615, 0.888, -2.204], [0.0, 3.553, -0.317], [-1.538, 0.888, -0.317], [-9.23, 3.553, -0.317], [-10.768, 0.888, -0.317], [-6.153, 3.553, -0.317], [-7.692, 0.888, -0.317], [-3.077, 3.553, -0.317], [-4.615, 0.888, -0.317], [-9.23, 0.0, 0.314], [-10.768, 2.664, 0.314], [-6.153, 5.329, 0.314], [-7.692, 2.664, 0.314], [-3.077, 5.329, 0.314], [-4.615, 2.664, 0.314], [0.0, 0.0, 0.314], [-1.538, 2.664, 0.314], [-9.23, 0.0, 2.206], [-10.768, 2.664, 2.206], [-6.153, 5.329, 2.206], [-7.692, 2.664, 2.206], [-3.077, 5.329, 2.206], [-4.615, 2.664, 2.206], [0.0, 0.0, 2.206], [-1.538, 2.664, 2.206], [0.0, 3.553, 2.831], [-1.538, 0.888, 2.831], [-9.23, 3.553, 2.831], [-10.768, 0.888, 2.831], [-6.153, 3.553, 2.831], [-7.692, 0.888, 2.831], [-3.077, 3.553, 2.831], [-4.615, 0.888, 2.831], [0.005, 3.558, 4.713], [-1.538, 0.895, 4.712], [-9.224, 3.55, 4.73], [-10.764, 0.89, 4.72], [-6.158, 3.549, 4.73], [-7.691, 0.88, 4.729], [-3.081, 3.558, 4.713], [-4.619, 0.89, 4.72], [-10.762, 4.444, 5.346], [0.003, 1.782, 5.334], [-7.691, 4.437, 5.377], [-9.225, 1.771, 5.359], [-4.622, 4.444, 5.346], [-6.158, 1.771, 5.36], [-1.538, 4.444, 5.324], [-3.08, 1.782, 5.334], [-1.538, 4.444, 7.2], [-12.303, 1.785, 7.219], [-3.08, 1.786, 7.218], [-10.764, 4.447, 7.237], [-4.62, 4.447, 7.236], [-9.225, 1.768, 7.257], [-6.158, 1.767, 7.258], [-7.692, 4.436, 7.292], [-3.068, 5.333, 7.824], [-12.316, 5.333, 7.826], [-1.538, 2.676, 7.832], [-10.76, 2.671, 7.852], [-4.623, 2.671, 7.852], [-6.144, 5.327, 7.914], [-9.24, 5.327, 7.915], [-7.692, 2.648, 7.909], [-3.048, 0.008, 9.702], [-0.033, 0.008, 9.706], [-10.761, 2.679, 9.742], [-4.623, 2.678, 9.743], [-1.539, 2.674, 9.738], [-6.124, 5.32, 9.852], [-9.261, 5.32, 9.853], [-7.692, 2.63, 9.825], [-3.083, 1.787, 10.329], [-12.3, 1.789, 10.33], [-7.692, 4.428, 10.432], [-4.524, 4.446, 10.448], [-10.86, 4.447, 10.448], [-1.543, 4.439, 10.441], [-9.262, 1.783, 10.483], [-6.121, 1.782, 10.482], [-3.345, 0.463, 12.39], [-12.003, 0.459, 12.388], [-12.08, 3.16, 12.368], [-3.276, 3.166, 12.365], [-7.677, 3.874, 12.697], [-7.676, 0.952, 13.14], [-9.755, 1.883, 12.886], [-5.599, 1.882, 12.881], [-5.385, 4.503, 13.839], [-9.967, 4.507, 13.833], [-1.522, 1.733, 13.948], [-1.52, 4.394, 13.988], [-3.573, 0.355, 15.303], [-7.676, 2.764, 15.201], [-11.78, 0.355, 15.3], [-11.7, 2.994, 15.211], [-3.648, 2.996, 15.212], [-7.677, 0.083, 15.314], [-5.649, 1.614, 16.615], [-9.7, 1.612, 16.636], [-1.524, 1.665, 16.686], [-5.626, 4.264, 16.678], [-9.726, 4.262, 16.665], [-1.519, 4.306, 16.694], [-3.593, 2.947, 18.058], [-7.681, 2.941, 18.08], [-11.757, 2.946, 18.064], [-3.599, 0.284, 18.102], [-7.678, 0.281, 18.109], [-11.75, 0.285, 18.096], [-5.66, 4.285, 19.535], [-9.695, 4.289, 19.499], [-1.523, 4.283, 19.452], [-5.647, 1.623, 19.466], [-9.704, 1.618, 19.51], [-1.522, 1.624, 19.439]]}, "structure_relaxed_in_r2scan": {"lattice_angstrom": [[0.0, 5.329, 0.0], [-12.307, 0.0, 0.0], [5.441, 2.38, 34.958]], "species": ["Pd", "Pd", "Pd", "Pd", "Pd", "Pd", "Sc", "Sc", "Pd", "Sc", "Pd", "Pd", "Pd", "Pd", "Pd", "Pd", "Pd", "Pd", "Si", "Si", "Si", "Si", "Si", "Si", "Si", "Si", "C", "C", "C", "C", "C", "C", "C", "C", "Si", "Si", "Si", "Si", "Si", "Si", "Si", "Si", "C", "C", "C", "C", "C", "C", "C", "C", "Si", "Si", "Si", "Si", "Si", "Si", "Si", "Si", "C", "C", "C", "C", "C", "C", "C", "C", "Si", "Si", "Si", "Si", "Si", "Si", "Si", "Si", "C", "C", "C", "C", "C", "C", "C", "C", "Si", "Si", "Si", "Si", "Si", "Si", "Si", "Si", "C", "C", "C", "C", "C", "C", "C", "C", "Si", "Si", "Si", "Si", "Si", "Si", "Si", "Si", "C", "C", "C", "C", "C", "C", "C", "C", "Si", "Si", "Si", "Si", "Si", "Si", "Si", "Si", "C", "C", "C", "C", "C", "C", "C", "C", "Si", "Si", "Si", "Si", "Si", "Si", "Si", "Si", "C", "C", "C", "C", "C", "C", "C", "C", "Si", "Si", "Si", "Si", "Si", "Si", "Si", "Si", "Pd", "Pd", "Pd", "Pd", "Pd", "Si", "Pd", "Pd", "Sc", "Sc", "Pd", "Sc", "Pd", "Pd", "Pd", "Pd", "Pd", "Pd", "Sc", "Sc", "Sc", "Pd", "Pd", "Pd", "Pd", "Pd", "Pd", "Pd", "Pd", "Pd", "Sc", "Sc", "Sc", "Pd", "Pd", "Pd"], "cartesian_positions_angstrom": [[-9.046, 0.569, -14.159], [-4.863, 0.601, -14.15], [-4.916, 3.255, -14.11], [-9.016, 3.233, -14.091], [-0.811, 3.265, -14.023], [-0.846, 0.614, -14.05], [-6.947, 4.587, -12.957], [-11.064, 4.605, -12.825], [-6.971, 1.822, -12.862], [-2.924, 4.595, -12.786], [-2.907, 2.024, -12.624], [-11.002, 1.9, -12.654], [-9.109, 0.337, -11.274], [-4.874, 0.714, -11.264], [-1.023, 0.748, -11.178], [-0.489, 3.387, -11.146], [-8.526, 3.057, -11.068], [-5.555, 3.317, -11.052], [-3.031, 1.8, -9.981], [-10.644, 4.083, -9.9], [-6.579, 1.587, -9.786], [-7.369, 4.642, -9.786], [-1.86, 4.499, -9.663], [-4.194, 4.496, -9.654], [-11.973, 1.801, -9.63], [-9.677, 1.77, -9.564], [-3.078, 1.792, -7.976], [-10.748, 4.413, -7.943], [-6.206, 1.774, -7.908], [-7.657, 4.432, -7.9], [-4.594, 4.475, -7.831], [-1.533, 4.461, -7.828], [-0.004, 1.789, -7.8], [-9.258, 1.758, -7.767], [-4.63, 2.668, -7.309], [-12.281, 5.32, -7.26], [-9.219, 5.299, -7.254], [-7.704, 2.665, -7.239], [-1.559, 2.67, -7.254], [-6.151, 0.01, -7.233], [-3.065, 0.036, -7.212], [-10.781, 2.67, -7.169], [-9.227, -0.017, -5.351], [-10.773, 2.674, -5.304], [-6.153, 5.332, -5.343], [-7.692, 2.668, -5.345], [-3.071, 5.348, -5.33], [-4.619, 2.662, -5.382], [0.015, -0.006, -5.355], [-1.552, 2.666, -5.352], [-10.765, 4.444, -4.705], [-0.008, 1.774, -4.719], [-7.689, 4.438, -4.716], [-9.227, 1.771, -4.719], [-4.614, 4.441, -4.729], [-6.152, 1.779, -4.724], [-1.533, 4.444, -4.723], [-3.085, 1.787, -4.717], [-10.768, 4.441, -2.831], [0.0, 1.776, -2.831], [-7.692, 4.441, -2.831], [-9.23, 1.776, -2.831], [-4.615, 4.441, -2.831], [-6.153, 1.776, -2.831], [-1.538, 4.441, -2.831], [-3.077, 1.776, -2.831], [0.0, 3.553, -2.204], [-1.538, 0.888, -2.204], [-9.23, 3.553, -2.204], [-10.768, 0.888, -2.204], [-6.153, 3.553, -2.204], [-7.692, 0.888, -2.204], [-3.077, 3.553, -2.204], [-4.615, 0.888, -2.204], [0.0, 3.553, -0.317], [-1.538, 0.888, -0.317], [-9.23, 3.553, -0.317], [-10.768, 0.888, -0.317], [-6.153, 3.553, -0.317], [-7.692, 0.888, -0.317], [-3.077, 3.553, -0.317], [-4.615, 0.888, -0.317], [-9.23, 0.0, 0.314], [-10.768, 2.664, 0.314], [-6.153, 5.329, 0.314], [-7.692, 2.664, 0.314], [-3.077, 5.329, 0.314], [-4.615, 2.664, 0.314], [0.0, 0.0, 0.314], [-1.538, 2.664, 0.314], [-9.23, 0.0, 2.206], [-10.768, 2.664, 2.206], [-6.153, 5.329, 2.206], [-7.692, 2.664, 2.206], [-3.077, 5.329, 2.206], [-4.615, 2.664, 2.206], [0.0, 0.0, 2.206], [-1.538, 2.664, 2.206], [0.0, 3.553, 2.831], [-1.538, 0.888, 2.831], [-9.23, 3.553, 2.831], [-10.768, 0.888, 2.831], [-6.153, 3.553, 2.831], [-7.692, 0.888, 2.831], [-3.077, 3.553, 2.831], [-4.615, 0.888, 2.831], [0.004, 3.556, 4.714], [-1.538, 0.893, 4.714], [-9.226, 3.55, 4.728], [-10.764, 0.89, 4.719], [-6.156, 3.55, 4.728], [-7.691, 0.882, 4.727], [-3.079, 3.556, 4.714], [-4.617, 0.89, 4.719], [-10.764, 4.444, 5.347], [0.003, 1.781, 5.338], [-7.69, 4.437, 5.371], [-9.225, 1.772, 5.357], [-4.618, 4.444, 5.347], [-6.156, 1.772, 5.357], [-1.538, 4.444, 5.33], [-3.078, 1.781, 5.338], [-1.536, 4.446, 7.211], [-12.302, 1.785, 7.223], [-3.078, 1.785, 7.223], [-10.766, 4.446, 7.237], [-4.613, 4.446, 7.237], [-9.224, 1.769, 7.252], [-6.156, 1.769, 7.251], [-7.69, 4.435, 7.281], [-3.066, 5.335, 7.843], [-12.313, 5.335, 7.842], [-1.536, 2.676, 7.842], [-10.758, 2.67, 7.858], [-4.622, 2.67, 7.858], [-6.14, 5.327, 7.908], [-9.239, 5.328, 7.908], [-7.689, 2.646, 7.908], [-3.045, 0.002, 9.729], [-0.025, 0.003, 9.727], [-10.752, 2.668, 9.746], [-4.625, 2.668, 9.746], [-1.536, 2.672, 9.741], [-6.124, 5.32, 9.829], [-9.253, 5.32, 9.829], [-7.688, 2.624, 9.83], [-3.078, 1.792, 10.342], [-12.3, 1.792, 10.339], [-7.688, 4.436, 10.389], [-4.547, 4.432, 10.451], [-10.83, 4.433, 10.449], [-1.534, 4.431, 10.468], [-9.262, 1.769, 10.5], [-6.114, 1.768, 10.502], [-3.388, 0.389, 12.339], [-11.99, 0.388, 12.334], [-12.02, 3.105, 12.372], [-3.355, 3.104, 12.375], [-7.686, 3.752, 12.595], [-7.687, 0.807, 13.011], [-9.745, 1.804, 12.954], [-5.631, 1.805, 12.96], [-5.422, 4.441, 13.829], [-9.95, 4.441, 13.821], [-1.533, 1.706, 13.855], [-1.532, 4.371, 13.893], [-3.588, 0.362, 15.204], [-7.68, 2.834, 15.137], [-11.776, 0.363, 15.196], [-11.722, 2.987, 15.172], [-3.643, 2.989, 15.174], [-7.681, 0.183, 15.255], [-5.634, 1.642, 16.628], [-9.725, 1.64, 16.631], [-1.529, 1.657, 16.644], [-5.636, 4.3, 16.593], [-9.729, 4.298, 16.579], [-1.526, 4.309, 16.6], [-3.603, 2.972, 17.996], [-7.685, 2.973, 17.988], [-11.752, 2.973, 18.0], [-3.602, 0.302, 18.024], [-7.683, 0.305, 18.052], [-11.76, 0.305, 18.014], [-5.649, 4.302, 19.47], [-9.714, 4.307, 19.432], [-1.527, 4.302, 19.377], [-5.657, 1.635, 19.418], [-9.706, 1.636, 19.44], [-1.525, 1.637, 19.369]]}}], "notes_on_the_results": {"notes": ["the search could add or remove atoms at the chemical potentials given, as if from a reservoir, and the interface energy includes what that gained; had the two crystals been their only source, with pure elements left over, the same cells would give 2.19 J/m², or less if those elements reacted in turn"]}, "run_times": ["structure search with the learned potential PET-MAD, 3 runs (74 to 240 atoms): 404 to 1,386 s each on 16 vCPUs (AMD EPYC).", "r²SCAN relaxation in our DFT code, 2 runs (190 to 240 atoms): 612 to 1,132 s each on 16 vCPUs (AMD EPYC, Intel Xeon).", "r²SCAN single point in our DFT code (240 atoms): 964 s on 16 vCPUs (AMD EPYC).", "r²SCAN single point in our DFT code (190 atoms): 235 s on 16 vCPUs (AMD EPYC)."]}